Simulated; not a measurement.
{"formula": "HfRhAs", "space_group": "Pnma", "property": "relaxed structure and formation energy", "method": {"name": "r²SCAN", "program": "dft", "known_error": "On compounds other than oxides and halides in our tests, it missed measured formation enthalpies by 0.06 eV per atom and volumes by 1.6% on average. Its competing phases and elements may have used any of our builds. Put on one zero, their energies agreed within 0.13 meV per atom in nine of ten, but about one magnetic run in fifty ended in another state."}, "notes": ["A learned potential took the relaxation's first steps, and DFT finished it. No distortion of lower symmetry was looked for, except any that an order of spins or orbitals brings, so the crystal may be unstable against one.", "The values with spin–orbit coupling rest on a further run, with no atom moved. All the others leave it out.", "The hull is built from a list of measured and predicted phases of these elements, in the same method. Most of those were relaxed by a learned potential and then loosely by DFT, which in a few left the potential's cell as it was.", "In our tests the cohesive energies of 22 transition metals missed by 0.4 eV per atom on average, and a compound carries its elements' errors in proportion.", "The formation energy is relative to hcp Hf, fcc Rh and black As (not its usual form)."], "caution": "Some of these results are doubtful; see the notes after them.", "structure": {"cell": {"a": 6.578, "b": 3.901, "c": 7.565}, "sites": [["Hf", "4c", 0.03, 0.25, 0.185], ["Rh", "4c", 0.1421, 0.25, 0.5646], ["As", "4c", 0.2527, 0.25, 0.8787]], "relaxed_in": "r²SCAN", "before_relaxation": {"source": "a calculated one from the Open Quantum Materials Database", "space_group": "Pnma", "cell": {"a": 6.59, "b": 3.922, "c": 7.618}, "sites": [["Hf", "4c", 0.0303, 0.25, 0.1845], ["Rh", "4c", 0.1433, 0.25, 0.564], ["As", "4c", 0.2531, 0.25, 0.8784]]}}, "values": {"formation_energy_eV_per_atom": -1.056, "energy_above_hull_meV_per_atom": 17, "cohesive_energy_eV_per_atom": 5.95, "band_gap_eV": 0.0, "states_at_fermi_level_per_eV_per_atom": 0.06, "unenhanced_sommerfeld_coefficient_mJ_per_K2_per_mol_of_atoms": 0.14, "density_g_per_cm3": 12.19, "volume_Å3_per_atom": 16.18, "magnetic_order": "none", "formation_energy_with_spin_orbit_eV_per_atom": -1.052, "band_gap_with_spin_orbit_eV": 0.0, "states_at_fermi_level_with_spin_orbit_per_eV_per_atom": 0.06, "dimensions_of_bonding": 3, "is_polar": false, "nearest_neighbours_Å": {"Rh–As": 2.49, "Hf–As": 2.74}, "neighbours": {"Hf": "5 As (3 at 2.74 and 2 at 2.83 Å), 6 Rh at 2.94 to 3.17 Å and 4 Hf at 3.43 Å [1 more As at 3.77 Å]", "Rh": "4 As (1 at 2.49, 2 at 2.50 and 1 at 2.60 Å), 2 Rh at 2.87 Å and 6 Hf at 2.94 to 3.17 Å [RhAs₄ tetrahedron, angles 98 to 117°]", "As": "4 Rh (1 at 2.49, 2 at 2.50 and 1 at 2.60 Å) and 5 Hf (3 at 2.74 and 2 at 2.83 Å)"}, "lowest_mixture_of_other_formulas": [{"formula": "Hf2Rh5As", "space_group": "Pbam", "share_of_atoms": 0.485, "formation_energy_eV_per_atom": -0.911, "structure_is_by_analogy": true}, {"formula": "HfAs", "space_group": "P6_3/mmc", "share_of_atoms": 0.424, "formation_energy_eV_per_atom": -1.151, "structure_is_from": "the Materials Project"}, {"formula": "RhAs2", "space_group": "P2_1/c", "share_of_atoms": 0.091, "formation_energy_eV_per_atom": -0.568, "structure_is_from": "the Materials Project"}], "energy_above_that_mixture_meV_per_atom": -74}, "notes_on_the_results": {"notes": ["The states at the Fermi level are averaged over about 0.1 eV. Its bands overlap so little that this average may be what gives it most of them, so they and the Sommerfeld coefficient are only rough.", "Through its 5 As, Hf shares edges with 6 Hf and 6 Rh, and corners with 8 Hf (Hf–As–Hf 135 to 138°) and 8 Rh. Through its 4 As, Rh shares edges with 6 Hf and 2 Rh, and corners with 8 Hf and 8 Rh (Rh–As–Rh 102 to 128°).", "The crystal lies 17 meV per atom above another structure of this formula, one from Alexandria in space group F-43m. That structure has a formation energy of −1.073 eV per atom and 18.4 Å³ per atom, and is listed with 3 atoms in its primitive cell. On its own mesh of k-points, that structure's gap is 0.7 eV in r²SCAN (a full calculation, which looks between those k-points, may find it up to 1 eV narrower, or closed).", "The relaxed crystal is itself among the listed phases, one built by analogy with a form of HfCoAs.", "No moments survive from a start with parallel spins.", "It has no gap, as the valence and conduction bands overlap, by at least 0.19 eV.", "With spin–orbit coupling it has no gap, as the valence and conduction bands overlap by at least 0.12 eV. Without it there is none, as they overlap by at least 0.19 eV. The two overlaps come from different k-points, so a change in them needn't all be the coupling's.", "Its bands, in r²SCAN, touch or overlap only slightly, and that functional can close a real gap."]}, "run_times": {"relaxation_and_ground_state": ["The learned potential PET-MAD, first guess at the structure, which DFT may not use (12 atoms): 13 s on 4 vCPUs (AMD EPYC).", "r²SCAN single point, 5 runs (12 atoms): from 7 s (60 k-points, light settings) to 25 s (200 k-points) on 4 vCPUs (AMD EPYC), summing to 87 s.", "r²SCAN relaxation (12 atoms, 200 k-points, 6 steps): 18 s on 16 vCPUs (AMD EPYC).", "r²SCAN single point with band energies, 2 runs (12 atoms, 108 k-points): 14 s (bands at 144 k-points) and 32 s (bands at 654 k-points) on 16 vCPUs (AMD EPYC).", "r²SCAN single point with band energies, 2 runs (12 atoms, 108 k-points): 20 s (bands at 17 k-points) and 23 s (bands at 39 k-points) on 4 vCPUs (AMD EPYC).", "r²SCAN single point with density of states (12 atoms, 108 k-points, 864-point k-mesh for the density of states): 16 s on 16 vCPUs (AMD EPYC).", "r²SCAN+SOC single point with density of states (12 atoms, 108 k-points, 864-point k-mesh for the density of states): 53 s on 16 vCPUs (AMD EPYC).", "r²SCAN+SOC single point with band energies (12 atoms, 108 k-points, bands at 15 k-points): 19 s on 16 vCPUs (AMD EPYC).", "Together these used 50 vCPU-minutes."]}}